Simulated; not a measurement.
{"material": "amorphous Zr₀.₉Hf₀.₁O₂ on 3C-SiC", "family": "amorphous insulators on silicon, germanium and other cubic channels", "design": {"channel": "3C-SiC", "host": "Zr", "guest": "Hf", "share": 0.1, "nitrogen": 0}, "what": "one periodic stack of amorphous Zr₀.₉Hf₀.₁O₂ and 3C-SiC(001), with two interfaces", "formula": "Hf3Zr24C60O74Si70", "method": "A stack is periodic, with two abrupt interfaces on 3C-SiC(001), and has no native oxide, interlayer, hydrogen or fixed charge. Both of the channel's faces end in Si. The insulator has just enough extra anions to take the electrons of the faces' cut bonds. The insulator was melted and quenched between the faces by the learned potential PET-MAD, with every mass set to 25 u, under restraints that keep the channel whole, its back bonds free of anions, the anions apart and the film unpolarised. Then r²SCAN relaxed it for up to about eight steps at one k-point, with the channel's inner planes held, and lined up the two sides by the potentials at their atoms. The insulator's edges are medians over 6 cells of the glass alone, which PET-MAD quenched and r²SCAN relaxed. They are from PBE0 with 1/ε∞ of exact exchange, in one snapshot of PET-MAD's zero-point and 300 K vibrations. The channel's edges are HSE06's at r²SCAN's lattice, with the valence edge raised as spin–orbit coupling raises r²SCAN's. The code is our DFT code, but for the channel's lattice and spin–orbit shift and the glass's ε∞, which are VASP's.", "check_against_measurements": {"summary": "This method failed its check, against internal photoemission from one group on 12 channels and photoemission from seven groups on silicon. Between channels, a change in the insulator's conduction edge over the channel's valence edge was 0.68 eV off (root mean square), where 0.5 was allowed and predicting no change gives 0.70. A change of insulator was 0.69 eV off for electrons, against 0.64, and 0.87 for holes, against 0.92. Without silica, both were about twice as far off as predicting no change. Against internal photoemission, the conduction edges of insulators other than silica lay 0.5 eV too low on silicon, on average, and 0.5 eV too high on germanium. Barriers for holes were 0.7 eV too high on average, and Al₂O₃'s and HfO₂'s on silicon 0.9 to 2.3 eV too high. Nine of the alloy channels weren't compared, SiGe among them. The channel's gap, which the barrier for electrons subtracts, is unchecked, as are the density, the permittivity and the bonds.", "properties": {}}, "caveats": ["The potential feels no long-range field, and it sets where the ions near the interface end up, and so the interface's dipole. Melting eight pairs again in r²SCAN moved their mean barriers by up to 0.7 eV, and the standard errors leave that out.", "A stack has a gap if r²SCAN gives it over 0.3 eV at its one k-point. The others are averaged in, and the mean is unsound if they are the majority.", "By our own rule, a cell is partly crystallised if its cations' strongest Bragg peak is over half a perfect crystal's. Glassy ones have 0.15 to 0.4 of it, and some lie between.", "The hybrid's gaps of these glasses can miss those of real films by about 2 eV either way. Silica's is 9.9 eV against a measured 8.9 (Afanas'ev and Stesmans, 2000)."], "this_stack": {"electron_barrier_ev": 1.687, "hole_barrier_ev": 1.669, "r2scan_gap_at_one_k_point_ev": 2.437}, "mean_of_all_stacks": {"electron_barrier_ev": 2.061, "hole_barrier_ev": 1.294, "percent_with_a_gap": 100.0}, "partly_crystallised": false, "strongest_bragg_peak_of_the_cations": 0.367, "mean_atom_of_the_channel_faces": {"bonds_to_insulator_anions": 2.0, "bonds_to_insulator_cations": 0.0, "bonds_along_the_face": 0.0, "share_with_under_four_bonds": 0.0}, "largest_force_left_ev_angstrom": 0.474, "quench_ps": 14.4, "structure_from_learned_potential": {"lattice_angstrom": [[8.708, 4.354, 0.0], [-4.354, 8.708, 0.0], [0.0, 0.0, 29.993]], "sites_fractional": [["Si", 0.9977, 0.9981, 0.4335], ["Si", 0.292, 0.1007, 0.4334], ["Si", 0.2207, 0.3977, 0.4378], ["Si", 0.5005, 0.5002, 0.4282], ["Si", 0.4189, 0.8066, 0.4315], ["Si", 0.7048, 0.9009, 0.4337], ["Si", 0.5785, 0.1954, 0.4319], ["Si", 0.8663, 0.2918, 0.4399], ["Si", 0.7743, 0.6053, 0.4389], ["Si", 0.1337, 0.7123, 0.4415], ["C", 0.2476, 0.2512, 0.3982], ["C", 0.3509, 0.9537, 0.3981], ["C", 0.455, 0.6534, 0.3959], ["C", 0.5436, 0.3463, 0.3957], ["C", 0.6471, 0.0494, 0.3985], ["C", 0.7507, 0.7505, 0.3984], ["C", 0.8466, 0.4519, 0.4041], ["C", 0.9438, 0.1538, 0.4014], ["C", 0.0557, 0.8475, 0.4009], ["C", 0.1527, 0.5503, 0.4043], ["Si", 0.0956, 0.2025, 0.3634], ["Si", 0.2009, 0.9, 0.3626], ["Si", 0.2994, 0.6006, 0.363], ["Si", 0.3956, 0.2983, 0.3608], ["Si", 0.4995, 0.0005, 0.3617], ["Si", 0.6038, 0.7016, 0.361], ["Si", 0.7001, 0.3999, 0.3628], ["Si", 0.7977, 0.1005, 0.3627], ["Si", 0.9036, 0.7976, 0.3636], ["Si", 0.9999, 0.5007, 0.3664], ["C", 0.15, 0.05, 0.3266], ["C", 0.45, 0.15, 0.3266], ["C", 0.35, 0.45, 0.3266], ["C", 0.65, 0.55, 0.3266], ["C", 0.55, 0.85, 0.3266], ["C", 0.85, 0.95, 0.3266], ["C", 0.75, 0.25, 0.3266], ["C", 0.05, 0.35, 0.3266], ["C", 0.95, 0.65, 0.3266], ["C", 0.25, 0.75, 0.3266], ["Si", 0.0, 0.0, 0.2903], ["Si", 0.3, 0.1, 0.2903], ["Si", 0.2, 0.4, 0.2903], ["Si", 0.5, 0.5, 0.2903], ["Si", 0.4, 0.8, 0.2903], ["Si", 0.7, 0.9, 0.2903], ["Si", 0.6, 0.2, 0.2903], ["Si", 0.9, 0.3, 0.2903], ["Si", 0.8, 0.6, 0.2903], ["Si", 0.1, 0.7, 0.2903], ["C", 0.25, 0.25, 0.254], ["C", 0.35, 0.95, 0.254], ["C", 0.45, 0.65, 0.254], ["C", 0.55, 0.35, 0.254], ["C", 0.65, 0.05, 0.254], ["C", 0.75, 0.75, 0.254], ["C", 0.85, 0.45, 0.254], ["C", 0.95, 0.15, 0.254], ["C", 0.05, 0.85, 0.254], ["C", 0.15, 0.55, 0.254], ["Si", 0.1, 0.2, 0.2178], ["Si", 0.2, 0.9, 0.2178], ["Si", 0.3, 0.6, 0.2178], ["Si", 0.4, 0.3, 0.2178], ["Si", 0.5, 1.0, 0.2178], ["Si", 0.6, 0.7, 0.2178], ["Si", 0.7, 0.4, 0.2178], ["Si", 0.8, 0.1, 0.2178], ["Si", 0.9, 0.8, 0.2178], ["Si", 1.0, 0.5, 0.2178], ["C", 0.15, 0.05, 0.1815], ["C", 0.45, 0.15, 0.1815], ["C", 0.35, 0.45, 0.1815], ["C", 0.65, 0.55, 0.1815], ["C", 0.55, 0.85, 0.1815], ["C", 0.85, 0.95, 0.1815], ["C", 0.75, 0.25, 0.1815], ["C", 0.05, 0.35, 0.1815], ["C", 0.95, 0.65, 0.1815], ["C", 0.25, 0.75, 0.1815], ["Si", 0.0, 0.0, 0.1452], ["Si", 0.3, 0.1, 0.1452], ["Si", 0.2, 0.4, 0.1452], ["Si", 0.5, 0.5, 0.1452], ["Si", 0.4, 0.8, 0.1452], ["Si", 0.7, 0.9, 0.1452], ["Si", 0.6, 0.2, 0.1452], ["Si", 0.9, 0.3, 0.1452], ["Si", 0.8, 0.6, 0.1452], ["Si", 0.1, 0.7, 0.1452], ["C", 0.25, 0.25, 0.1089], ["C", 0.35, 0.95, 0.1089], ["C", 0.45, 0.65, 0.1089], ["C", 0.55, 0.35, 0.1089], ["C", 0.65, 0.05, 0.1089], ["C", 0.75, 0.75, 0.1089], ["C", 0.85, 0.45, 0.1089], ["C", 0.95, 0.15, 0.1089], ["C", 0.05, 0.85, 0.1089], ["C", 0.15, 0.55, 0.1089], ["Si", 0.1005, 0.1987, 0.0737], ["Si", 0.1993, 0.8994, 0.0734], ["Si", 0.2947, 0.6002, 0.0716], ["Si", 0.4009, 0.299, 0.072], ["Si", 0.5057, 0.9992, 0.0713], ["Si", 0.601, 0.6997, 0.0734], ["Si", 0.6994, 0.3995, 0.0731], ["Si", 0.794, 0.0998, 0.0709], ["Si", 0.9001, 0.7998, 0.0712], ["Si", 0.0055, 0.4999, 0.0713], ["C", 0.1496, 0.0491, 0.0381], ["C", 0.4589, 0.1493, 0.0341], ["C", 0.3431, 0.4491, 0.035], ["C", 0.6508, 0.55, 0.0379], ["C", 0.5528, 0.8451, 0.0355], ["C", 0.8406, 0.9496, 0.0335], ["C", 0.746, 0.2534, 0.0345], ["C", 0.0527, 0.3448, 0.0363], ["C", 0.9596, 0.6495, 0.0335], ["C", 0.2472, 0.7534, 0.0355], ["Si", 0.9937, 0.0145, 0.0024], ["Si", 0.3061, 0.0834, 0.0032], ["Si", 0.2053, 0.3625, 0.998], ["Si", 0.4943, 0.5151, 0.0032], ["Si", 0.3997, 0.7994, 0.0013], ["Si", 0.7009, 0.8651, 0.9946], ["Si", 0.5948, 0.2338, 0.9942], ["Si", 0.9009, 0.2999, 0.001], ["Si", 0.807, 0.5849, 0.0023], ["Si", 0.0991, 0.7339, 0.9944], ["Zr", 0.5541, 0.4992, 0.645], ["O", 0.8116, 0.6745, 0.4849], ["O", 0.6945, 0.3654, 0.6076], ["O", 0.0249, 0.9613, 0.5441], ["O", 0.0439, 0.5081, 0.8577], ["O", 0.1313, 0.4928, 0.6218], ["O", 0.9763, 0.5871, 0.7792], ["Zr", 0.0322, 0.1663, 0.5344], ["O", 0.5061, 0.1488, 0.8476], ["Zr", 0.6722, 0.844, 0.6262], ["O", 0.7976, 0.0287, 0.8632], ["O", 0.9437, 0.3355, 0.6474], ["O", 0.5363, 0.3825, 0.9741], ["O", 0.7007, 0.6752, 0.7904], ["O", 0.5691, 0.8841, 0.8432], ["O", 0.9268, 0.1702, 0.7575], ["O", 0.5423, 0.3745, 0.5269], ["O", 0.3108, 0.4046, 0.861], ["O", 0.5781, 0.5401, 0.8589], ["O", 0.4363, 0.1498, 0.4595], ["Zr", 0.7818, 0.8755, 0.8196], ["O", 0.3319, 0.5455, 0.6812], ["O", 0.8276, 0.1956, 0.5556], ["O", 0.0213, 0.1331, 0.6066], ["O", 0.2107, 0.7921, 0.6698], ["Zr", 0.4465, 0.1156, 0.6596], ["Zr", 0.9239, 0.7542, 0.5371], ["Zr", 0.4775, 0.0249, 0.7862], ["O", 0.7619, 0.7188, 0.9742], ["Zr", 0.2753, 0.6471, 0.6075], ["O", 0.8505, 0.9689, 0.6442], ["Zr", 0.4828, 0.6892, 0.8251], ["O", 0.1923, 0.2753, 0.5638], ["O", 0.1419, 0.055, 0.4614], ["Hf", 0.3764, 0.4024, 0.7268], ["O", 0.2636, 0.2182, 0.9751], ["Hf", 0.8309, 0.9943, 0.7141], ["O", 0.2687, 0.5914, 0.5427], ["Hf", 0.402, 0.7497, 0.7056], ["O", 0.5522, 0.5914, 0.7122], ["O", 0.2684, 0.0625, 0.7805], ["Zr", 0.1321, 0.1591, 0.7455], ["O", 0.2643, 0.8433, 0.5846], ["Zr", 0.3372, 0.4104, 0.5336], ["O", 0.7313, 0.3671, 0.8163], ["Zr", 0.1966, 0.5392, 0.9012], ["Zr", 0.072, 0.7742, 0.7234], ["O", 0.1524, 0.4242, 0.9521], ["O", 0.4071, 0.4659, 0.6], ["O", 0.2729, 0.0932, 0.6265], ["O", 0.9043, 0.8513, 0.7617], ["Zr", 0.4955, 0.3625, 0.8337], ["Zr", 0.1482, 0.2854, 0.6313], ["O", 0.0382, 0.8804, 0.9742], ["Zr", 0.9235, 0.543, 0.626], ["O", 0.1822, 0.3287, 0.4848], ["O", 0.6382, 0.1787, 0.9455], ["Zr", 0.6274, 0.0446, 0.8956], ["Zr", 0.7355, 0.2698, 0.7563], ["O", 0.8515, 0.9526, 0.4604], ["O", 0.9284, 0.314, 0.4894], ["O", 0.685, 0.0322, 0.7693], ["O", 0.8526, 0.4434, 0.9743], ["O", 0.4135, 0.511, 0.7865], ["O", 0.85, 0.7312, 0.8598], ["O", 0.457, 0.8155, 0.7696], ["O", 0.7303, 0.6245, 0.6436], ["O", 0.5596, 0.854, 0.459], ["O", 0.7474, 0.8156, 0.5676], ["O", 0.0584, 0.7036, 0.4877], ["O", 0.9498, 0.6549, 0.6891], ["O", 0.4784, 0.7269, 0.6371], ["O", 0.3682, 0.4626, 0.459], ["O", 0.4335, 0.974, 0.705], ["O", 0.7671, 0.437, 0.7227], ["O", 0.7115, 0.2447, 0.4611], ["Zr", 0.757, 0.6433, 0.7243], ["O", 0.2859, 0.6707, 0.8484], ["O", 0.4975, 0.3166, 0.6772], ["Zr", 0.1179, 0.9303, 0.6145], ["O", 0.6324, 0.5331, 0.458], ["O", 0.6397, 0.9195, 0.9482], ["O", 0.2865, 0.7607, 0.4596], ["Zr", 0.1775, 0.5381, 0.8018], ["Zr", 0.8079, 0.1781, 0.6258], ["O", 0.23, 0.6859, 0.7526], ["O", 0.8681, 0.5353, 0.5603], ["O", 0.5984, 0.0473, 0.6202], ["Zr", 0.7378, 0.3774, 0.5387], ["O", 0.1583, 0.6814, 0.9474], ["O", 0.7358, 0.1667, 0.6916], ["O", 0.9489, 0.1564, 0.9749], ["O", 0.02, 0.7302, 0.6], ["O", 0.2429, 0.2504, 0.694], ["Zr", 0.8417, 0.552, 0.8304], ["O", 0.1964, 0.3626, 0.7661], ["O", 0.4461, 0.6546, 0.9747], ["O", 0.0545, 0.9899, 0.7056], ["O", 0.3518, 0.9431, 0.9748], ["O", 0.6974, 0.8357, 0.6987], ["O", 0.5084, 0.2592, 0.7666]]}, "structure_after_r2scan": {"lattice_angstrom": [[8.708, 4.354, 0.0], [-4.354, 8.708, 0.0], [0.0, 0.0, 29.993]], "sites_fractional": [["Si", 0.9988, 0.9992, 0.433], ["Si", 0.296, 0.1013, 0.4323], ["Si", 0.2233, 0.3989, 0.4397], ["Si", 0.5004, 0.5041, 0.4278], ["Si", 0.4173, 0.807, 0.4321], ["Si", 0.7053, 0.9026, 0.434], ["Si", 0.5818, 0.1968, 0.4321], ["Si", 0.8692, 0.2881, 0.4382], ["Si", 0.7824, 0.5888, 0.4425], ["Si", 0.1306, 0.7188, 0.4399], ["C", 0.249, 0.2544, 0.399], ["C", 0.3525, 0.9532, 0.3979], ["C", 0.4531, 0.6554, 0.3957], ["C", 0.5446, 0.3484, 0.3964], ["C", 0.6479, 0.0499, 0.3984], ["C", 0.7575, 0.7456, 0.4026], ["C", 0.8457, 0.4474, 0.4033], ["C", 0.9443, 0.1523, 0.4003], ["C", 0.057, 0.8501, 0.3996], ["C", 0.1513, 0.5506, 0.4058], ["Si", 0.0967, 0.2029, 0.3635], ["Si", 0.202, 0.9009, 0.3622], ["Si", 0.2991, 0.6011, 0.3631], ["Si", 0.3967, 0.2998, 0.3611], ["Si", 0.5006, 0.0006, 0.3617], ["Si", 0.606, 0.7008, 0.3623], ["Si", 0.7, 0.3997, 0.3627], ["Si", 0.7983, 0.1003, 0.3624], ["Si", 0.9044, 0.7972, 0.3643], ["Si", 0.9994, 0.4997, 0.3664], ["C", 0.15, 0.05, 0.3266], ["C", 0.45, 0.15, 0.3266], ["C", 0.35, 0.45, 0.3266], ["C", 0.65, 0.55, 0.3266], ["C", 0.55, 0.85, 0.3266], ["C", 0.85, 0.95, 0.3266], ["C", 0.75, 0.25, 0.3266], ["C", 0.05, 0.35, 0.3266], ["C", 0.95, 0.65, 0.3266], ["C", 0.25, 0.75, 0.3266], ["Si", 0.0, 0.0, 0.2903], ["Si", 0.3, 0.1, 0.2903], ["Si", 0.2, 0.4, 0.2903], ["Si", 0.5, 0.5, 0.2903], ["Si", 0.4, 0.8, 0.2903], ["Si", 0.7, 0.9, 0.2903], ["Si", 0.6, 0.2, 0.2903], ["Si", 0.9, 0.3, 0.2903], ["Si", 0.8, 0.6, 0.2903], ["Si", 0.1, 0.7, 0.2903], ["C", 0.25, 0.25, 0.254], ["C", 0.35, 0.95, 0.254], ["C", 0.45, 0.65, 0.254], ["C", 0.55, 0.35, 0.254], ["C", 0.65, 0.05, 0.254], ["C", 0.75, 0.75, 0.254], ["C", 0.85, 0.45, 0.254], ["C", 0.95, 0.15, 0.254], ["C", 0.05, 0.85, 0.254], ["C", 0.15, 0.55, 0.254], ["Si", 0.1, 0.2, 0.2178], ["Si", 0.2, 0.9, 0.2178], ["Si", 0.3, 0.6, 0.2178], ["Si", 0.4, 0.3, 0.2178], ["Si", 0.5, 1.0, 0.2178], ["Si", 0.6, 0.7, 0.2178], ["Si", 0.7, 0.4, 0.2178], ["Si", 0.8, 0.1, 0.2178], ["Si", 0.9, 0.8, 0.2178], ["Si", 1.0, 0.5, 0.2178], ["C", 0.15, 0.05, 0.1815], ["C", 0.45, 0.15, 0.1815], ["C", 0.35, 0.45, 0.1815], ["C", 0.65, 0.55, 0.1815], ["C", 0.55, 0.85, 0.1815], ["C", 0.85, 0.95, 0.1815], ["C", 0.75, 0.25, 0.1815], ["C", 0.05, 0.35, 0.1815], ["C", 0.95, 0.65, 0.1815], ["C", 0.25, 0.75, 0.1815], ["Si", 0.0, 0.0, 0.1452], ["Si", 0.3, 0.1, 0.1452], ["Si", 0.2, 0.4, 0.1452], ["Si", 0.5, 0.5, 0.1452], ["Si", 0.4, 0.8, 0.1452], ["Si", 0.7, 0.9, 0.1452], ["Si", 0.6, 0.2, 0.1452], ["Si", 0.9, 0.3, 0.1452], ["Si", 0.8, 0.6, 0.1452], ["Si", 0.1, 0.7, 0.1452], ["C", 0.25, 0.25, 0.1089], ["C", 0.35, 0.95, 0.1089], ["C", 0.45, 0.65, 0.1089], ["C", 0.55, 0.35, 0.1089], ["C", 0.65, 0.05, 0.1089], ["C", 0.75, 0.75, 0.1089], ["C", 0.85, 0.45, 0.1089], ["C", 0.95, 0.15, 0.1089], ["C", 0.05, 0.85, 0.1089], ["C", 0.15, 0.55, 0.1089], ["Si", 0.1004, 0.1988, 0.0735], ["Si", 0.199, 0.8997, 0.0732], ["Si", 0.2947, 0.6005, 0.0716], ["Si", 0.4003, 0.2998, 0.0718], ["Si", 0.5054, 0.9997, 0.0713], ["Si", 0.601, 0.7003, 0.0733], ["Si", 0.6992, 0.3998, 0.0731], ["Si", 0.7943, 0.0996, 0.0709], ["Si", 0.9002, 0.7997, 0.0709], ["Si", 0.0053, 0.4999, 0.0713], ["C", 0.1493, 0.0492, 0.0381], ["C", 0.4581, 0.1501, 0.0345], ["C", 0.3421, 0.4501, 0.035], ["C", 0.6506, 0.5505, 0.0382], ["C", 0.553, 0.8462, 0.0356], ["C", 0.8406, 0.9496, 0.0336], ["C", 0.7458, 0.2531, 0.035], ["C", 0.0521, 0.3451, 0.0366], ["C", 0.9599, 0.6493, 0.0336], ["C", 0.2473, 0.7536, 0.0358], ["Si", 0.9938, 0.0133, 0.0026], ["Si", 0.3053, 0.0854, 0.0035], ["Si", 0.203, 0.3651, 0.998], ["Si", 0.4942, 0.5155, 0.0037], ["Si", 0.3997, 0.8003, 0.0018], ["Si", 0.7006, 0.8662, 0.9945], ["Si", 0.5942, 0.2342, 0.9953], ["Si", 0.9004, 0.2997, 0.0016], ["Si", 0.8064, 0.5858, 0.0029], ["Si", 0.1009, 0.7328, 0.9945], ["Zr", 0.5821, 0.5234, 0.6479], ["O", 0.8389, 0.5747, 0.4943], ["O", 0.7314, 0.3825, 0.6154], ["O", 0.1126, 0.0096, 0.5383], ["O", 0.0319, 0.5194, 0.8595], ["O", 0.1387, 0.4975, 0.6337], ["O", 0.9287, 0.5795, 0.7819], ["Zr", 0.0658, 0.2028, 0.5336], ["O", 0.5103, 0.1641, 0.8459], ["Zr", 0.7127, 0.8495, 0.6238], ["O", 0.7923, 0.0415, 0.8646], ["O", 0.97, 0.3095, 0.6603], ["O", 0.5371, 0.3826, 0.9751], ["O", 0.6909, 0.6987, 0.7933], ["O", 0.5644, 0.8964, 0.8441], ["O", 0.9152, 0.197, 0.7568], ["O", 0.5698, 0.398, 0.5334], ["O", 0.3416, 0.4151, 0.8721], ["O", 0.5932, 0.5613, 0.8596], ["O", 0.4391, 0.1509, 0.4594], ["Zr", 0.7782, 0.8906, 0.82], ["O", 0.3553, 0.5844, 0.6851], ["O", 0.854, 0.2179, 0.5572], ["O", 0.0493, 0.1437, 0.6059], ["O", 0.2612, 0.8269, 0.67], ["Zr", 0.4995, 0.1405, 0.6609], ["Zr", 0.9694, 0.7021, 0.5453], ["Zr", 0.4769, 0.0465, 0.7855], ["O", 0.7611, 0.719, 0.9745], ["Zr", 0.2877, 0.6605, 0.6131], ["O", 0.868, 0.9781, 0.65], ["Zr", 0.4727, 0.7029, 0.8254], ["O", 0.2269, 0.2986, 0.5686], ["O", 0.1454, 0.0593, 0.457], ["Hf", 0.3778, 0.4291, 0.7287], ["O", 0.2622, 0.2203, 0.9757], ["Hf", 0.832, 0.0141, 0.7186], ["O", 0.2382, 0.5894, 0.5488], ["Hf", 0.462, 0.788, 0.7025], ["O", 0.5813, 0.6096, 0.7145], ["O", 0.2711, 0.0979, 0.7825], ["Zr", 0.1301, 0.1929, 0.7491], ["O", 0.337, 0.8401, 0.5811], ["Zr", 0.3547, 0.4333, 0.5364], ["O", 0.722, 0.3825, 0.8117], ["Zr", 0.1966, 0.5392, 0.901], ["Zr", 0.0992, 0.8177, 0.7116], ["O", 0.1455, 0.4258, 0.9524], ["O", 0.4298, 0.5041, 0.6006], ["O", 0.3181, 0.1162, 0.6284], ["O", 0.8978, 0.8556, 0.7591], ["Zr", 0.5022, 0.3759, 0.834], ["Zr", 0.173, 0.2875, 0.6356], ["O", 0.0386, 0.879, 0.9747], ["Zr", 0.9281, 0.512, 0.6447], ["O", 0.1931, 0.3353, 0.4891], ["O", 0.6374, 0.1791, 0.9467], ["Zr", 0.6218, 0.0495, 0.8963], ["Zr", 0.7346, 0.3014, 0.7502], ["O", 0.8513, 0.9552, 0.4595], ["O", 0.9418, 0.3117, 0.4858], ["O", 0.6884, 0.0477, 0.7711], ["O", 0.851, 0.4434, 0.9755], ["O", 0.4227, 0.5266, 0.788], ["O", 0.8559, 0.7532, 0.8601], ["O", 0.4469, 0.8318, 0.7702], ["O", 0.76, 0.6441, 0.642], ["O", 0.5592, 0.8548, 0.4592], ["O", 0.8082, 0.8093, 0.5666], ["O", 0.0396, 0.7312, 0.4837], ["O", 0.9707, 0.6704, 0.6918], ["O", 0.521, 0.7465, 0.637], ["O", 0.372, 0.4663, 0.4607], ["O", 0.4637, 0.0116, 0.7093], ["O", 0.791, 0.4578, 0.7101], ["O", 0.7154, 0.2461, 0.4612], ["Zr", 0.7833, 0.6661, 0.7312], ["O", 0.274, 0.6737, 0.8475], ["O", 0.5026, 0.3465, 0.6773], ["Zr", 0.1902, 0.9569, 0.5981], ["O", 0.6262, 0.5494, 0.458], ["O", 0.6397, 0.9201, 0.9479], ["O", 0.2837, 0.7596, 0.4602], ["Zr", 0.1339, 0.5732, 0.8001], ["Zr", 0.8345, 0.18, 0.6246], ["O", 0.1855, 0.7268, 0.7603], ["O", 0.9202, 0.5198, 0.5741], ["O", 0.6328, 0.0553, 0.6169], ["Zr", 0.7674, 0.4013, 0.5378], ["O", 0.1662, 0.6817, 0.9481], ["O", 0.7207, 0.1754, 0.6901], ["O", 0.9483, 0.156, 0.9758], ["O", 0.0817, 0.771, 0.6001], ["O", 0.2518, 0.2723, 0.6993], ["Zr", 0.8122, 0.5679, 0.8391], ["O", 0.1874, 0.4016, 0.7671], ["O", 0.4477, 0.6557, 0.9756], ["O", 0.0593, 0.0251, 0.7124], ["O", 0.3518, 0.9447, 0.9757], ["O", 0.6912, 0.8494, 0.7001], ["O", 0.5093, 0.2796, 0.7643]]}, "definitions": "The barrier for holes is the channel's valence edge less the insulator's, and that for electrons is the insulator's conduction edge less the channel's. By our own rule, the glass's valence edge passes over one filled level for every 20 anions, which in oxides usually puts it 0.2 to 0.7 eV under the highest, and with nitrogen can put it further. Its conduction edge passes over up to as many empty levels that are spread over fewer than ten atoms.", "run_times": ["r²SCAN and HSE06 on the channel's crystal in our DFT code (8 atoms): 9 s on 16 vCPUs (AMD EPYC).", "melt, quench and vibrations of the glass with PET-MAD, 6 runs (99 atoms): 2,124 to 2,845 s each on 4 vCPUs (AMD EPYC).", "r²SCAN relaxation of the glass in our DFT code, 6 runs (99 atoms): 138 to 307 s each on 16 vCPUs (AMD EPYC).", "levels of the glass in our DFT code, once with HSE06 and twice with dielectric-dependent PBE0, 6 runs (99 atoms): 221 to 571 s each on 16 vCPUs (AMD EPYC, Intel Xeon).", "melt and quench of the insulator on the channel with PET-MAD, 10 runs (231 atoms): 583 to 1,008 s each on 16 vCPUs (AMD EPYC, Intel Xeon).", "r²SCAN relaxation of the stack in our DFT code, 10 runs (231 atoms): 74 to 255 s each on 16 vCPUs (AMD EPYC, Intel Xeon)."]}